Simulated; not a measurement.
{"formula": "Nb2Co3Ni3", "space_group": "Pmmm", "property": "orbital make-up of the electronic states", "method": {"name": "r²SCAN, with Löwdin's projections of the states", "program": "our DFT code", "known_error": "In our tests on 61 crystals, our DFT code and VASP agreed within 0.05 eV on a centre and 1 point on a share nine times in ten, but another choice of orbitals often changes a share by 10 to 60% of itself, and typically moves a centre by 0.1 eV, or by 0.3 for an early metal's d and 0.7 for a metal's p."}, "notes": ["Our DFT code projects the states on free atoms' orbitals, made orthogonal by Löwdin's method, and our own script averages over energy, so counts and shares are approximate.", "A shell's centre is the mean energy of the middle 80% of its filled states, over all its element's atoms, and its marks are the means around their 10% and 90% points. Its count includes its share of the bonds, so a formally empty shell has one too.", "Energies are from the Fermi level, and states are counted down to −12 eV, or −17 for Nb 4d. A shell may have gaps between its marks, so its centre is a mean and needn't be a level. Weight in a distant band can pull a mark far out, and the centre too.", "Densities of states are of both spins, and are converged to about 5%, except beside narrow peaks and in dips. Those at the Fermi level are averaged over about 0.1 eV, so beside a steep edge they take in its tail.", "The rest of the states lies in shells that aren't named, such as most elements' outer s, or in no orbital, as between the atoms. Most metals' empty p shells aren't projected on, so their neighbours' counts and shares take in part of that weight.", "The remaining notes are on the crystal's structure and ground state.", "r²SCAN puts the magnetic metals Cr, Fe and Co too low in energy beside many of their compounds, so one that has been made can seem unstable, most of all where that element is among its competing phases.", "r²SCAN can give a metal moments that are too large, or that the real one lacks, and can choose the wrong order."], "values": {"filled_shells": {"Nb 4d": {"electrons_per_atom": 4.4, "centre_eV": -3.57, "lower_mark_eV": -5.3, "upper_mark_eV": -1.4}, "Co 3d": {"electrons_per_atom": 7.9, "centre_eV": -2.06, "lower_mark_eV": -4.1, "upper_mark_eV": -0.7}, "Ni 3d": {"electrons_per_atom": 8.8, "centre_eV": -2.45, "lower_mark_eV": -4.1, "upper_mark_eV": -1.0}}, "states_at_the_fermi_level_per_eV_per_atom": 0.55, "mean_states_per_eV_per_atom_in_ranges_from_the_fermi_level": {"−1.5 to 0 eV": 1.31, "−0.3 to 0 eV": 0.53, "0 to 0.3 eV": 0.36, "0 to 1.5 eV": 1.1}, "shares_at_the_fermi_level_percent": {"Co 3d": 55, "Ni 3d": 32, "Nb 4d": 8, "the rest": 6}, "states_at_the_fermi_level_per_eV_per_atom_of_its_element": {"Nb 4d": 0.17, "Co 3d": 0.8, "Ni 3d": 0.47}}, "structure": {"cell": {"a": 3.626, "b": 3.694, "c": 7.096}, "sites": [["Nb", "2q", 0, 0, 0.2466], ["Co", "1b", 0.5, 0, 0], ["Co", "1d", 0.5, 0, 0.5], ["Co", "1e", 0, 0.5, 0], ["Ni", "1g", 0, 0.5, 0.5], ["Ni", "2t", 0.5, 0.5, 0.2496]], "relaxed_in": "r²SCAN", "starting_structure": "a calculated one from the Alexandria database"}, "ground_state": {"method": "r²SCAN", "program": "our DFT code", "energy_above_hull_meV_per_atom": 52, "magnetic_order": "ferromagnetic"}, "notes_on_the_results": {"notes": ["Within 1.5 eV of the Fermi level the density of states, per eV and atom and averaged over about 0.1 eV, is highest (2.21) at −1.45 eV. Within 1.5 eV of the Fermi level it is lowest (0.19) at +0.40 eV."]}, "run_times": {"this_property": ["Our DFT code, r²SCAN single point with density of states (8 atoms, 500 k-points, 3,240-point k-mesh for the density of states, spin-polarised): 73 s on 16 vCPUs (AMD EPYC)."]}}